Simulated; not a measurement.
{"formula": "Sn4SiAs6", "space_group": "Cc", "property": "Mössbauer parameters", "of": {"nucleus": "119Sn"}, "method": {"name": "r²SCAN+rVV10", "program": "dft", "known_error": "These runs use's own PAW data, which differ from the ground state's."}, "notes": ["The parameters are for atoms at rest. Velocities are for the γ ray of 23.87 keV. The splitting has the sign of eQVzz, for the excited level's tabulated quadrupole moment Q of −132 mb (Stone, IAEA, INDC(NDS)-0833, 2021). A site's number counts its element's sites in the structure's order.", "The isomer shift is against CaSnO₃ or SnO₂, from the density at the nucleus by a straight line that is fitted to the measured shifts of 27 sites. How well it ranks similar crystals hasn't been tested.", "Spin–orbit coupling is left out, which can move the gradients at and beside Sn. In our tests it moved some heavy elements' by next to nothing, and Bi's in Bi₂Se₃ by over half.", "Where the asymmetry is near 1, the signs and Vzz's axis say little."], "caution": "The crystal's structure or ground state is in some doubt; see the notes after the results.", "values": {"sites": {"Sn1": {"isomer_shift_mm_per_s": 2.06, "quadrupole_splitting_mm_per_s": -0.66, "Vzz_1e21_V_per_m2": 7.95, "asymmetry": 0.18, "Vzz_axis": "at 73° to its shortest bond (to As)"}, "Sn2": {"isomer_shift_mm_per_s": 2.61, "quadrupole_splitting_mm_per_s": -1.0, "Vzz_1e21_V_per_m2": 11.5, "asymmetry": 0.53, "Vzz_axis": "at 80° to its shortest bond (to As)"}, "Sn3": {"isomer_shift_mm_per_s": 2.06, "quadrupole_splitting_mm_per_s": 0.57, "Vzz_1e21_V_per_m2": -6.11, "asymmetry": 0.91, "Vzz_axis": "at 15° to its shortest bond (to As)"}, "Sn4": {"isomer_shift_mm_per_s": 2.29, "quadrupole_splitting_mm_per_s": -0.79, "Vzz_1e21_V_per_m2": 9.23, "asymmetry": 0.44, "Vzz_axis": "at 74° to its shortest bond (to As)"}}, "mean_isomer_shift_mm_per_s": 2.25}, "structure": {"cell": {"a": 13.465, "b": 7.228, "c": 12.954, "beta": 112.61}, "sites": [["Sn", "4a", 0, 0.0696, 0], ["Sn", "4a", 0.1253, 0.2632, 0.3233], ["Sn", "4a", 0.3044, 0.4163, 0.6927], ["Sn", "4a", 0.3162, 0.1246, 0.0052], ["Si", "4a", 0.0643, 0.235, 0.7503], ["As", "4a", 0.1018, 0.4915, 0.6615], ["As", "4a", 0.1262, 0.2871, 0.9417], ["As", "4a", 0.1543, 0.0067, 0.6944], ["As", "4a", 0.319, 0.2562, 0.5061], ["As", "4a", 0.3805, 0.2374, 0.2147], ["As", "4a", 0.4376, 0.2474, 0.8843]], "relaxed_in": "r²SCAN+rVV10", "starting_structure": "a calculated one from the Alexandria database"}, "ground_state": {"method": "r²SCAN+rVV10", "program": "dft", "energy_above_hull_meV_per_atom": 99, "magnetic_order": "none"}, "notes_on_the_results": {"notes": ["By Löwdin's projections in the DFT code, Sn1's valence shell holds 1.41 s and 2.20 p electrons, of which the p orbital along the axis of Vzz holds 0.72 electrons, and the two across it 0.74 each on average; Sn2's valence shell holds 1.58 s and 2.13 p electrons, of which the p orbital along the axis of Vzz holds 0.66 electrons, and the two across it 0.74 each on average; Sn4's valence shell holds 1.48 s and 2.19 p electrons, of which the p orbital along the axis of Vzz holds 0.70 electrons, and the two across it 0.75 each on average. These counts move charge from anions to cations, so they compare only between sites with like neighbours, and to about 0.03 electron. In our tests an imbalance of under 0.2 electron followed the gradient poorly. In a few test crystals an s electron was worth about +3.6 mm/s of shift, and a p electron −0.4.", "The remaining notes are on the crystal's structure and ground state.", "The ground state's bands, in r²SCAN+rVV10, touch or overlap only slightly, and that functional can close a real gap."]}, "run_times": {"this_property": ["r²SCAN+rVV10 single point with electric field gradients (22 atoms, 375 k-points): 3.0 min on 16 vCPUs (Intel Xeon).", "r²SCAN+rVV10 single point with electric field gradients on a coarser k-mesh as a check (22 atoms, 192 k-points): 1.7 min on 16 vCPUs (Intel Xeon).", "r²SCAN+rVV10 single point (22 atoms, 72 k-points): 41 s on 16 vCPUs (AMD EPYC).", "Together these used 87 vCPU-minutes."]}}